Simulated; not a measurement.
{"formula": "GaAlO3", "space_group": "C2/m", "property": "doping limits", "method": {"name": "r²SCAN supercells of the charged native defects, at one k-point, corrected for their size, and set against HSE06's band edges, with the energies of some that come near setting a limit from a larger supercell of 190 atoms", "program": "VASP 6.6.1, with our DFT code for the band edges and the permittivity, and pydefect 0.10.1 for the correction", "known_error": "Where two crystals' limits differed by 0.75 eV or more, the one with the lower value had reached the higher measured carrier density in 26 of 26 p-type pairs, mostly against three oxides, and 36 of 47 n-type ones, and in wide gaps the limits can be too hopeful by 0.7 eV or more."}, "notes": ["The limits are from vacancies of Ga, Al and O; interstitial Ga, Al and O; the antisites O on Ga, O on Al, Ga on O, Al on O and Ga on Al. Net charges are in brackets, with any spin. With its electrons paired, each is taken at its usual charges, or, if it has none, at growing charges of both signs, up to one that is too great for it, and beyond 4 only as far as its ions' full charges lead. Unpaired electrons are tried where one of those states has a level for them. A listed state needn't be the defect's stable one anywhere in the gap, and at a high charge may include carriers that the host traps beside it. The supercell has 100 atoms, and its images lie 10.3 Å apart. There, at one mean-value k-point, away from Γ, VASP relaxed 147 defect structures with PBEsol, and then, with r²SCAN, each defect's best at each charge that it held. A relaxation stops, often at its first step in the second functional, once it is predicted to gain under 4 meV more in the first or 8 meV in the second, and that gain is counted. One that runs out of steps may have up to 50 meV left. The size correction (after Kumagai and Oba) uses a static permittivity of 8.4 to 11.1 by axis.", "A limit is the Fermi level at which the first of these native defects costs nothing, and says nothing of whether a dopant dissolves or is shallow.", "The remaining notes are on the crystal's structure and ground state.", "The gap in r²SCAN is typically 20 to 30% too narrow, by our tests."], "caution": "Some of these results are doubtful; see the notes after them.", "structure": {"cell": {"a": 12.003, "b": 2.954, "c": 5.724, "beta": 104.26}, "sites": [["Ga", "4i", 0.0915, 0, 0.2969], ["Al", "4i", 0.3399, 0, 0.1816], ["O", "4i", 0.1651, 0, 0.6174], ["O", "4i", 0.1751, 0, 0.0611], ["O", "4i", 0.4988, 0, 0.2409]], "relaxed_in": "r²SCAN", "starting_structure": "an ordered model of a disordered alloy, made by putting other elements into a structure from the Materials Project or the Crystallography Open Database and relaxing it with the learned potential PET-OMat"}, "values": {"host_band_gap_eV": 5.14, "p_type_limit_above_valence_band_eV": 0.62, "n_type_limit_below_conduction_band_eV": 0.25, "growth_for_these_limits": "the best for each doping", "are_only_lower_bounds": true}, "ground_state": {"method": "r²SCAN", "program": "our DFT code", "energy_above_hull_meV_per_atom": 2, "magnetic_order": "none"}, "notes_on_the_results": {"notes": ["Aligned by the mean electrostatic potential, HSE06's valence-band top lies 0.88 eV below r²SCAN's, and its conduction-band bottom 0.28 eV above r²SCAN's, whose gap is 3.97 eV with the supercell's settings. The chemical potentials are bounded by the crystal's competing phases, calculated in our DFT code with r²SCAN at 0 K, and by O₂ at 1000 K and 1 bar, with free energies from CODATA and the NIST-JANAF tables. Any lower form of its own formula is ignored. These energies put the crystal 2 meV per atom above its competing phases of other formulas, which is within the functional's error, so it is taken as level with them, which narrows the chemical potentials' range or fixes them.", "With r²SCAN, VASP also relaxed the defects that come within 0.2 eV of setting a limit in a larger supercell, of 190 atoms whose images lie 13.1 Å apart, and corrected them likewise. That changed their energies by +0.02 eV for the O vacancy (2+), −0.12 eV for interstitial Al (3+) and +0.18 eV for the Ga vacancy (3−). The results include those changes, while the structures and the other defects' energies are the first cell's. The first cell alone gave a p-type limit of 0.62 eV and an n-type limit of 0.31 eV. In our tests, doubling the cell once more moved such defects' pinning levels by 0.03 eV on average, either way, and by 0.16 at most.", "p-type limit: 0.62 eV, counted from the valence-band top into the gap. With the Fermi level there, the O vacancy (2+) costs nothing. This is with chemical potentials, counted from the elements at 0 K, of −3.57 eV for Ga, −6.62 eV for Al and −1.10 eV for O, in equilibrium with O₂ gas at 1000 K and 1 bar, solid Al₂O₃ from the Materials Project and solid Ga₂O₃ from the Materials Project.", "In that growth, with the Fermi level at the valence-band top, the formation energies, in the order in which the donors would pin it, are −1.23 eV for the O vacancy (2+), −1.61 eV for interstitial Al (3+), −2.02 eV for Al on O (5+), −1.89 eV for Ga on O (5+), −0.87 eV for interstitial Ga (3+), 0.39 eV for Ga on O (4+, spin 1/2), 0.55 eV for Al on O (4+, spin 1/2), 1.07 eV for Ga on O (3+), 1.81 eV for Al on O (3+), 2.51 eV for interstitial Ga (2+, spin 1/2), 4.69 eV for Ga on O (2+, spin 1/2), 6.30 eV for Al on O (2+, spin 1/2), 5.89 eV for interstitial Ga (+), 6.26 eV for O on Ga (+), 7.89 eV for Ga on O (+), 7.97 eV for O on Al (+, spin 1) and 10.30 eV for Al on O (+). Around the O vacancy (2+), one Ga atom nearby moves 1.2 Å away from the site, and then has 3 O at 1.82 Å.", "n-type limit: 0.25 eV, counted from the conduction-band bottom into the gap. With the Fermi level there, the Ga vacancy (3−) costs nothing. This is with chemical potentials, counted from the elements at 0 K, of −0.18 eV for Ga, −3.23 eV for Al and −3.36 eV for O, in equilibrium with solid Al₂O₃ from the Materials Project, solid Ga₂O₃ from the Materials Project and solid GaO from our own calculations. The limit depends on how stable solid GaO really is, for which only a predicted structure was used.", "In that growth, with the Fermi level at the conduction-band bottom, the formation energies, in the order in which the acceptors would pin it, are −0.76 eV for the Ga vacancy (3−), 0.37 eV for the Al vacancy (3−), 4.27 eV for O on Al (5−), 2.18 eV for the Ga vacancy (2−, spin 1/2), 2.24 eV for interstitial O (2−), 5.04 eV for O on Al (4−, spin 1/2), 3.15 eV for the Al vacancy (2−, spin 1/2), 6.02 eV for O on Ga (3−), 6.39 eV for O on Al (3−), 7.10 eV for Ga on O (3−), 6.50 eV for Ga on O (2−, spin 1/2), 7.08 eV for O on Ga (2−, spin 1/2), 11.05 eV for Al on O (3−), 7.96 eV for O on Al (2−, spin 1/2), 4.20 eV for interstitial O (−, spin 1/2), 10.08 eV for Al on O (2−, spin 1/2), 6.51 eV for Ga on O (−), 9.82 eV for O on Ga (−), 9.83 eV for Al on O (−) and 10.27 eV for O on Al (−, spin 1). Where a defect costs more at a greater charge, by these energies it never takes that charge with the Fermi level in the gap. Around the Ga vacancy (3−), one Ga atom nearby moves 1.8 Å, to lie between two empty sites, and then has 6 O at 1.96 to 1.98 Å.", "HSE06 often falls short in a gap this wide. DD-RSH-CAM, a hybrid whose exact exchange follows the crystal's screening in r²SCAN, puts the band edges 7.0 eV apart, by our DFT code and without spin–orbit coupling. In oxides that is often 0.5 eV or more too wide. With its edges in place of HSE06's, the same defects would give a p-type limit of 1.98 eV and an n-type limit of 0.70 eV. In our tests on four oxides and nitrides, published n-type limits lay within about 0.2 eV of DD-RSH-CAM's, and three p-type ones between the two hybrids'.", "O on Ga (3+), O on Ga (2+), O on Al (3+) and O on Al (2+) are left out, since each doesn't hold that charge here, and takes electrons from the valence band or from distant atoms. O on Ga (5−), O on Ga (4−), Ga on Al (2−) and Ga on Al (−) are left out, since each doesn't hold that charge here, and gives electrons to the conduction band or to distant atoms. Whether a defect holds a charge was tested only in PBEsol or r²SCAN, so a state that is left out might be held with the Fermi level between r²SCAN's band edge and HSE06's. Both limits lie beyond r²SCAN's own band edges, so such a state could pin the Fermi level sooner. A hole or an electron in a wide orbital that is made of a band's own states is taken to move with that band's edge from r²SCAN to HSE06. The formation energies above include that change, which is 0.88 eV for O on Al (+, spin 1).", "A self-trapped hole in the perfect crystal, which isn't counted here, costs nothing with the Fermi level 0.63 eV above the valence-band top, so by this method it pins the Fermi level there first."]}, "run_times": {"this_property": ["Our DFT code, r²SCAN single point (10 atoms, 96 k-points): 6 s on 4 vCPUs (AMD EPYC).", "Our DFT code, HSE06 single point with band energies (10 atoms, 80 k-points, bands at 3 k-points): 32 s on 16 vCPUs (AMD EPYC).", "Our DFT code, r²SCAN single point with band energies (10 atoms, 200 k-points, bands at 4 k-points): 9 s on 4 vCPUs (AMD EPYC).", "Our DFT code, r²SCAN DFPT Γ-point phonons, permittivity and Born charges with their ground state (10 atoms, 96 k-points, further k-points of its own for the field's response): 14 s on 16 vCPUs (AMD EPYC).", "pydefect, finite-size charge corrections, 189 runs: 1 to 4 s each on 4 vCPUs, summing to 7.8 min.", "Our DFT code, r²SCAN DFPT permittivity and Born charges with their ground state (10 atoms, 96 k-points, further k-points of its own for the field's response): 9 s on 16 vCPUs (AMD EPYC).", "Our DFT code, RPA@r²SCAN dielectric matrix at one q-point with its ground state (10 atoms, 6 k-points, 883 empty bands, 150 eV screening cutoff): 12 s on 4 vCPUs (AMD EPYC).", "Our DFT code, DD-RSH-CAM single point (10 atoms, 80 k-points): 31 s on 16 vCPUs (AMD EPYC).", "Our DFT code, DD-RSH-CAM's screened stand-in single point with band energies (10 atoms, 80 k-points, bands at 3 k-points): 37 s on 16 vCPUs (AMD EPYC).", "Its runs, timed or not, include those on the perfect crystal, and any on an element, but not those behind its hull of competing phases."]}}